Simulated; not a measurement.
{"formula": "La3Mn4Sn4", "space_group": "Immm", "property": "plasma frequency and Fermi velocity", "method": {"name": "r²SCAN", "program": "The DFT code and BoltzTraP2 26.3.1", "known_error": "In our tests on 28 metals, its plasma frequencies missed the measured ones by 13% in the median and were mostly too high, most of all in the magnets Fe and FeSn, at 1.7 and 2.6 times the measured."}, "notes": ["BoltzTraP2 interpolated the bands from 359 irreducible k-points. The sums over the Fermi surface are at 300 K, without spin–orbit coupling. The plasma frequency is Drude's, unscreened. All electrons are taken to have one mean free path λ, which isn't calculated. Correlations that make electrons heavier are left out.", "These are the figures of the magnetic order that is given, and can change much with that order.", "The remaining notes are on the crystal's structure and ground state.", "r²SCAN can give a metal moments that are too large, or that the real one lacks, and can choose the wrong order.", "r²SCAN's large moments on Mn made several metals' volumes over 5% too large in our tests."], "values": {"plasma_frequency_eV": 1.54, "rms_fermi_velocity_1e5_m_per_s": 2.07, "resistivity_times_mean_free_path_1e-16_ohm_m2": 46.0, "lowest_plasma_frequency_eV": 1.4, "highest_plasma_frequency_eV": 1.72, "resistivity_times_mean_free_path_along_best_axis_1e-16_ohm_m2": 37.2, "resistivity_times_mean_free_path_along_worst_axis_1e-16_ohm_m2": 57.5}, "structure": {"cell": {"a": 4.711, "b": 7.553, "c": 15.347}, "sites": [["La", "2a", 0, 0, 0], ["La", "4j", 0.5, 0, 0.3733], ["Mn", "8l", 0, 0.3156, 0.3273], ["Sn", "4h", 0, 0.1954, 0.5], ["Sn", "4i", 0, 0, 0.2177]], "relaxed_in": "r²SCAN", "starting_structure": "a calculated one from the Open Quantum Materials Database"}, "ground_state": {"method": "r²SCAN", "program": "dft", "energy_above_hull_meV_per_atom": 0, "magnetic_order": "antiferromagnetic"}, "notes_on_the_results": {"notes": ["The plasma frequency is 1.72 eV along b, 1.48 along a and 1.40 along c, with a root mean square of 1.54. On their own k-mesh, these sums have 0.52 states per eV and atom at the Fermi level.", "The resistivity times λ is 37.2 × 10⁻¹⁶ Ω m² along b, 47.7 along a and 57.5 along c, with a harmonic mean of 46.0."]}, "run_times": {"this_property": ["r²SCAN single point with band energies, 5 runs (11 atoms, 384 k-points, spin-polarised): from 46 s (bands at 60 k-points) to 1.8 min (bands at 359 k-points) on 16 vCPUs (AMD EPYC), summing to 7.3 min.", "BoltzTraP2, band interpolation and Boltzmann transport, 3 runs (11 atoms): from 3 s (12 bands, 60 irreducible k-points) to 4 s (14 bands, 359 irreducible k-points) on 4 vCPUs (AMD EPYC), summing to 11 s.", "Together these used 2.0 vCPU-hours."]}}